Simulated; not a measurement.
{"title": "On GaF₃(01-12) at its fivefold site, one Ga atom takes 1 OiPr in exchange for the surface's halide", "sort": "ligand exchange", "process": "A model of a step in thermal atomic layer etching. Materials and reagents are varied systematically, so this pair needn't be a known or workable etch.", "surface": "GaF₃(01-12) at its fivefold site. The reacting atom is one of the top Ga atoms, chosen for its low coordination. It starts with 5 F as neighbours, of which no F is terminal.", "notation": "Each energy is that of its equation's right side less the left, so it's negative where energy is released. What isn't in square brackets is a gas. OiPr is isopropoxide.", "series": [{"series": "On fluorides and fluorinated surfaces, a metal atom takes 1 OiPr in exchange for the surface's halide", "what_changes": "the surface", "here": "GaF₃(01-12) at its fivefold site"}, {"series": "On GaF₃(01-12) at its fivefold site, one Ga atom takes 1 of an anionic ligand in exchange for the surface's halide", "what_changes": "the ligand", "here": "OiPr"}, {"series": "On GaF₃(01-12) at its fivefold site, one Ga atom takes one OiPr after another", "what_changes": "their number", "here": 1}], "method": {"slab": "The slab was cut from the crystal, at r²SCAN+rVV10's lattice, as a stoichiometric and nonpolar one whose ending the learned potential PET-MAD chose. Both its sides were relaxed in r²SCAN+rVV10 before its lowest atoms were held. For this record DFT relaxed all but the 56 held atoms of the slab's 192 (Ga₄₈F₁₄₄), in a periodic cell of 14.21 by 14.21 Å at 86° (2.01 nm²) that is 30 Å high.", "dft": "Plane-wave PAW DFT in our DFT code, with a cutoff of 570 eV (around which the plane waves fade out), the Γ point alone, Gaussian smearing of 0.02 eV and a dipole correction. Each gas is one molecule in a box, at the same cutoff. Structures were converged on r²SCAN+rVV10's own forces, to 0.03 eV/Å unless a doubt says otherwise, by our optimiser, in which a learned potential only chooses the next point. Each energy is then a single point with a search for lower electronic states, magnetic ones included. The values in HSE06-D3(BJ), rev-vdW-DF2, RPBE and ωB97M-V are such single points on r²SCAN+rVV10's structures, and not those methods' own minima or saddles. RPBE has no dispersion term, so can put a state that dispersion binds, as it does a large adsorbed molecule, far too high.", "search": "Each changed surface was searched with the potential PET-MAD-S 1.6, learned from r²SCAN without spin, with D3(BJ) added, in 144 to 480 relaxations from random starts, short hot dynamics, ligands placed anew and hops of anions. Only forms in which every ligand is whole and bonded to the reacting atom, and no other metal atom has moved by over 1.6 Å, were counted. Those counts include a deeper search, from new starts and with more moves of anions, for the surface without its Ga atom and 3 F. The vacancy was also searched without the limit on moves. More starts were then made from these states' forms and their relatives' (with other ligands, or more or fewer, on this slab or a like one), and most were first relaxed and ranked with a second learned potential. Such a start led DFT to the given form of [the surface with 1 OiPr on its Ga atom and 1 F fewer] and [the surface without its Ga atom and 3 F, with its other metal atoms free to change sites]. This record's counts and times leave out that ranking, and the starts that weren't kept. Molecules' shapes and spins were searched with the learned potential OrbMol-v2. DFT relaxed the lowest one or few of each, and its own lowest is given. A lower form may exist.", "crystal": "The bulk crystal is GaF₃ in the space group R-3c, relaxed in r²SCAN+rVV10, with a 5×5×5 mesh of k-points."}, "known_errors": ["This sort missed our check against the temperatures at which chlorosilanes and TiCl₄ begin to etch fluoride powders, which tests only an order. Over 17 cases, the energy of an atom's whole removal from one flat face in r²SCAN+rVV10 put 28 of 38 like pairs (74%) in the measured order, where the mark was 75% and chance gives 50%. Those cases rest on seven slabs, and no other ligand or sort of surface was tested.", "A search with twice the effort and another seed led DFT to a form of one of the changed surfaces over 0.1 eV lower in 11 of 46 repeated cases (by up to 1.33 eV). Those repeats were made without any deeper search. On halides, slabs with 1.5 to 2.1 times the atoms changed 12 cases' energies by 0.076 eV on average (2.1% of their mean size), and by at most 0.22. VASP, on the same structures and where it found the same total moments, changed 26 cases' energies by 0.035 eV on average (1.3% of their mean size), and by at most 0.18. A finer k-mesh changed 24 cases' energies by 0.007 eV on average (0.2% of their mean size), and by at most 0.08.", "With two or more ligands on the atom, one search alone can miss a far lower form. ", "Molecules and crystals passed our check of the changes between like cases, against measured or tabulated enthalpies, which include the vibrations that these energies lack. r²SCAN+rVV10's mean errors, with their shares of the enthalpies' mean size, were 0.17 eV (5%) for 19 sublimations of halides, 0.10 eV (9%) for 13 gaseous dimers and adducts, 0.31 eV (33%) for 9 gas reactions that each exchange two to four F for Cl (half of it from InF₃ alone) and 0.33 eV (35%) for 4 reactions that form gaseous acetylacetonates. In the first two groups its values mostly lie above the enthalpies. On r²SCAN+rVV10's structures the four shares were 4, 8, 50 and 52% in HSE06-D3(BJ); 11, 10, 39 and 46% in rev-vdW-DF2; 43, 42, 41 and 53% in RPBE; 4, 5, 35 and 24% in ωB97M-V.", "Energies are electronic ones, extrapolated to no smearing, with no zero-point, thermal or entropy terms and no spin–orbit coupling. They hold for this slab and coverage, and the slab's size wasn't varied for this case.", "These are differences between minima. No barrier was calculated, nor any decomposition of the ligands, and each gas is the one written molecule, though some would condense or form larger ones."], "values": [{"quantity": "energy to take up the last ligand from its acid", "definition": "[the starting surface] + iPrOH → [the surface with 1 OiPr on its Ga atom and 1 F fewer] + HF", "eV": {"r²SCAN+rVV10": -0.53, "HSE06-D3(BJ)": -0.47, "rev-vdW-DF2": -0.48, "RPBE": 0.32, "ωB97M-V": -0.57}, "agreement": "The 4 methods with dispersion agree on the sign, and span 0.10 eV, or 19% of r²SCAN+rVV10's value. RPBE, without dispersion, has the opposite sign to r²SCAN+rVV10."}, {"quantity": "energy for the atom to leave with its ligands", "definition": "[the surface with 1 OiPr on its Ga atom and 1 F fewer] → [the surface without its Ga atom and 3 F] + GaF₂(OiPr)", "eV": {"r²SCAN+rVV10": 5.4, "HSE06-D3(BJ)": 4.82, "rev-vdW-DF2": 4.31, "RPBE": 2.2, "ωB97M-V": 5.25}, "agreement": "The 4 methods with dispersion agree on the sign, and span 1.09 eV, or 20% of r²SCAN+rVV10's value. RPBE, without dispersion, has the same sign as r²SCAN+rVV10."}, {"quantity": "energy for the atom to leave as its plain halide", "definition": "[the starting surface] → [the surface without its Ga atom and 3 F] + GaF₃", "eV": {"r²SCAN+rVV10": 4.76, "HSE06-D3(BJ)": 4.23, "rev-vdW-DF2": 3.73, "RPBE": 2.28, "ωB97M-V": 4.55}, "agreement": "The 4 methods with dispersion agree on the sign, and span 1.03 eV, or 22% of r²SCAN+rVV10's value. RPBE, without dispersion, has the same sign as r²SCAN+rVV10."}, {"quantity": "energy of the whole removal from this site", "definition": "[the starting surface] + iPrOH → [the surface without its Ga atom and 3 F] + GaF₂(OiPr) + HF", "eV": {"r²SCAN+rVV10": 4.87, "HSE06-D3(BJ)": 4.36, "rev-vdW-DF2": 3.84, "RPBE": 2.52, "ωB97M-V": 4.68}, "agreement": "The 4 methods with dispersion agree on the sign, and span 1.03 eV, or 21% of r²SCAN+rVV10's value. RPBE, without dispersion, has the same sign as r²SCAN+rVV10."}, {"quantity": "energy of the vacancy's healing", "definition": "[the surface without its Ga atom and 3 F] → [the surface without its Ga atom and 3 F, with its other metal atoms free to change sites]", "eV": {"r²SCAN+rVV10": -1.06, "HSE06-D3(BJ)": -1.05, "rev-vdW-DF2": -1.06, "RPBE": -1.36, "ωB97M-V": -1.1}, "agreement": "The 4 methods with dispersion agree on the sign, and span 0.05 eV, or 5% of r²SCAN+rVV10's value. RPBE, without dispersion, has the same sign as r²SCAN+rVV10."}, {"quantity": "energy of the whole removal from the bulk crystal", "definition": "[one Ga atom's share of the bulk crystal] + iPrOH → GaF₂(OiPr) + HF", "eV": {"r²SCAN+rVV10": 3.04, "HSE06-D3(BJ)": 2.66, "rev-vdW-DF2": 2.32, "RPBE": 1.38, "ωB97M-V": 2.88}, "agreement": "The 4 methods with dispersion agree on the sign, and span 0.72 eV, or 24% of r²SCAN+rVV10's value. RPBE, without dispersion, has the same sign as r²SCAN+rVV10."}], "notes": ["The energies of leaving and removal are to the vacancy at the atom's own site. Adding the energy of healing gives them once its neighbours have moved."], "states": {"about": "All of these are r²SCAN+rVV10's, unless a key names another method. An atom's number is its place in the cell, and a bonded neighbour is any atom within about 1.3 times the sum of the covalent radii. A slab's gap and edges are those of the whole thin slab at its k-points, surface states and underside included, so they aren't the material's own. Where a molecule has no bound empty level, its LUMO is a state of its box. The dipole is the whole cell's, and is positive where its positive end is on top. Numbers differ from state to state. Positions are those of the reacting atom, its ligands and their bonded neighbours, or of the atoms around a vacancy, with the vacuum along +z.", "each": [{"state": "the starting surface", "formula": "Ga₄₈F₁₄₄", "bonded_neighbours_Å": {"Ga44": "F173 1.83, F96 1.84, F172 1.84, F171 1.85, F175 1.85"}, "bonds_that_tie_it_to_the_surface_Å": {"Ga44": [1.83, 1.84, 1.84, 1.85, 1.85]}, "bader_charges_e": {"Ga44": 2.23}, "gap_eV": {"r²SCAN+rVV10": 4.49, "HSE06-D3(BJ)": 6.03}, "band_edges_from_the_vacuum_eV": {"r²SCAN+rVV10": {"highest_filled": -10.25, "lowest_empty": -5.76}, "HSE06-D3(BJ)": {"highest_filled": -11.43, "lowest_empty": -5.4}}, "dipole_e_Å": 0.0, "positions_Å": "Ga44 1.17 7.77 14.68; F96 -0.48 7.32 15.37; F171 2.97 8.10 14.45; F172 1.01 9.45 15.44; F173 0.60 8.18 12.99; F175 1.55 5.98 14.48"}, {"state": "the surface with 1 OiPr on its Ga atom and 1 F fewer", "formula": "Ga₄₈C₃H₇OF₁₄₃", "other_starts_relaxed_by_dft_lie_higher_by_eV": [0.22, 0.25, 0.29, 0.38], "bonded_neighbours_Å": {"Ga44": "F172 1.85, F174 1.87, F96 1.89, F171 1.89, O192 1.86"}, "bonds_that_tie_it_to_the_surface_Å": {"Ga44": [1.85, 1.87, 1.89, 1.89]}, "ligands'_bonds_to_metal_atoms_Å": ["OiPr: O192–Ga44 1.86, O192–Ga48 1.93"], "rise_from_its_starting_place_Å": 0.1, "bader_charges_e": {"Ga44": 2.17, "O192": -1.18, "sum over the ligands": -0.52}, "gap_eV": {"r²SCAN+rVV10": 3.7, "HSE06-D3(BJ)": 4.92}, "band_edges_from_the_vacuum_eV": {"r²SCAN+rVV10": {"highest_filled": -8.88, "lowest_empty": -5.18}, "HSE06-D3(BJ)": {"highest_filled": -9.74, "lowest_empty": -4.82}}, "dipole_e_Å": 0.64, "positions_Å": "Ga44 1.18 7.83 14.78; Ga48 1.48 11.25 15.15; F96 -0.55 7.30 15.30; F171 3.01 8.10 14.37; F172 0.63 8.17 13.05; F174 1.53 6.01 14.56; O192 1.08 9.44 15.71; C193 1.23 9.22 17.20; C194 1.51 7.75 17.42; C195 -0.03 9.69 17.89; H196 2.09 9.82 17.48; H197 0.64 7.12 17.27; H198 2.38 7.41 16.84; H199 1.83 7.59 18.45; H200 -0.89 9.10 17.58; H201 0.10 9.55 18.97; H202 -0.20 10.75 17.72"}, {"state": "iPrOH", "formula": "C₃H₈O", "bonded_neighbours_Å": {"H1": "O2 0.96"}, "bader_charges_e": {"H1": 0.55, "O2": -1.11}}, {"state": "HF", "formula": "HF", "bonded_neighbours_Å": {"H1": "F2 0.92"}, "bader_charges_e": {"H1": 0.72, "F2": -0.72}}, {"state": "the surface without its Ga atom and 3 F", "formula": "Ga₄₇F₁₄₁", "other_starts_relaxed_by_dft_lie_higher_by_eV": [0.08, 0.1, 0.12, 0.19], "bonded_neighbours_Å": {"F170": "Ga40 1.77", "F172": "Ga44 1.72", "F95": "Ga15 1.73", "Ga47": "F180 1.72, F158 1.84, F173 1.89, F166 1.92, F76 1.93", "Ga44": "F172 1.72, F168 1.85, F169 1.89, F98 1.91, F171 1.92", "Ga45": "F179 1.72, F140 1.83, F127 1.86, F148 1.94, F167 1.97", "Ga31": "F174 1.86, F138 1.87, F141 1.90, F139 1.91, F137 1.92, F140 1.94"}, "gap_eV": {"r²SCAN+rVV10": 4.33, "HSE06-D3(BJ)": 5.87}, "dipole_e_Å": 0.64, "positions_Å": "Ga31 8.52 7.81 14.83; Ga44 1.09 4.17 14.93; Ga45 5.00 7.67 15.12; Ga47 1.45 11.27 14.92; F95 12.64 7.85 16.36; F170 0.66 8.26 12.97; F172 1.39 5.84 15.25"}, {"state": "GaF₂(OiPr)", "formula": "GaC₃H₇OF₂", "bonded_neighbours_Å": {"Ga1": "F2 1.72, F3 1.74, O4 1.75"}, "bader_charges_e": {"Ga1": 1.97, "F2": -0.71, "F3": -0.72, "O4": -1.14}, "homo_lumo_gap_eV": {"r²SCAN+rVV10": 5.19, "HSE06-D3(BJ)": 6.3}, "positions_Å": "Ga1 9.08 9.09 7.25; F2 9.31 10.49 6.26; F3 9.29 7.58 6.42; O4 8.67 9.29 8.94; C5 8.48 8.13 9.78; C6 9.76 7.33 9.87; C7 7.31 7.30 9.30; H8 8.25 8.56 10.76; H9 10.59 7.96 10.20; H10 10.01 6.88 8.90; H11 9.66 6.51 10.59; H12 7.53 6.86 8.32; H13 6.41 7.92 9.21; H14 7.10 6.48 9.99"}, {"state": "GaF₃", "formula": "GaF₃", "bonded_neighbours_Å": {"Ga1": "F4 1.72, F2 1.72, F3 1.72"}, "bader_charges_e": {"Ga1": 2.07, "F4": -0.69}}, {"state": "the surface without its Ga atom and 3 F, with its other metal atoms free to change sites", "formula": "Ga₄₇F₁₄₁", "other_starts_relaxed_by_dft_lie_higher_by_eV": [0.74, 0.94, 0.95, 1.15, 1.26], "bonded_neighbours_Å": {"F172": "Ga45 1.95, Ga44 1.96", "Ga45": "F95 1.85, F170 1.86, F169 1.90, F172 1.95, F97 1.98, F96 1.99", "F169": "Ga45 1.90, Ga47 1.97", "F170": "Ga45 1.86, Ga40 1.89", "F95": "Ga45 1.85, Ga15 1.92", "Ga15": "F174 1.71, F179 1.89, F99 1.90, F177 1.91, F95 1.92", "Ga31": "F139 1.72, F138 1.84, F137 1.90, F166 1.91, F127 2.01", "Ga16": "F102 1.85, F101 1.87, F100 1.89, F177 1.90, F99 1.91, F98 1.93"}, "gap_eV": {"r²SCAN+rVV10": 4.44, "HSE06-D3(BJ)": 5.98}, "dipole_e_Å": 0.3}]}, "run_times": ["r²SCAN+rVV10 relaxation in our DFT code, with the learned potential PET-MAD choosing the steps, 17 runs (188 to 202 atoms): 59 to 427 s each on 16 vCPUs (AMD EPYC, AMD EPYC 9755, Intel Xeon).", "r²SCAN+rVV10 single point in our DFT code, with a search for lower electronic states, 17 runs (188 to 202 atoms): 98 to 361 s each on 16 vCPUs (AMD EPYC, AMD EPYC 9755, Intel Xeon, Intel Xeon 6975P-C).", "search for low forms with the learned potential PET-MAD and D3(BJ), 5 runs (188 to 202 atoms): 2,524 to 4,671 s each on 16 vCPUs (AMD EPYC, Intel Xeon).", "search for low forms with the learned potential PET-MAD and D3(BJ) (192 atoms): 2,441 s on 32 vCPUs (Intel Xeon).", "rev-vdW-DF2 single point in our DFT code, with a search for lower electronic states, 4 runs (188 to 202 atoms): 71 to 245 s each on 16 vCPUs (AMD EPYC, AMD EPYC 9755).", "RPBE single point in our DFT code, with a search for lower electronic states, 4 runs (188 to 202 atoms): 50 to 204 s each on 16 vCPUs (AMD EPYC, AMD EPYC 9755).", "HSE06-D3(BJ) single point in our DFT code, with a search for lower electronic states, 2 runs (188 to 192 atoms): 20 to 21 s each on one H200.", "ωB97M-V single point in our DFT code, with a search for lower electronic states (192 atoms): 58 s on one H200.", "HSE06-D3(BJ) single point in our DFT code, with a search for lower electronic states, 2 runs (188 to 202 atoms): 21 to 25 s each on one H100.", "ωB97M-V single point in our DFT code, with a search for lower electronic states, 3 runs (188 to 202 atoms): 59 to 66 s each on one H100.", "search for a molecule's low forms with the learned potential OrbMol-v2, 4 runs (2 to 14 atoms): 16 to 33 s each on 8 vCPUs (AMD EPYC).", "r²SCAN+rVV10 relaxation of a molecule in our DFT code, with the learned potential OrbMol-v2 choosing the steps, 4 runs (2 to 14 atoms): 12 to 35 s each on 16 vCPUs (AMD EPYC).", "r²SCAN+rVV10 single point of a molecule in our DFT code, with a search for lower electronic states, 4 runs (2 to 14 atoms): 29 to 193 s each on 8 vCPUs (AMD EPYC, Intel Xeon).", "rev-vdW-DF2 single point of a molecule in our DFT code, with a search for lower electronic states, 4 runs (2 to 14 atoms): 18 to 142 s each on 8 vCPUs (AMD EPYC, Intel Xeon).", "RPBE single point of a molecule in our DFT code, with a search for lower electronic states, 4 runs (2 to 14 atoms): 9 to 90 s each on 8 vCPUs (AMD EPYC, Intel Xeon).", "HSE06-D3(BJ) single point of a molecule in our DFT code, with a search for lower electronic states, 3 runs (2 to 12 atoms): 19 to 32 s each on 8 vCPUs (AMD EPYC).", "a run of our DFT code that needed more memory (12 atoms): 41 s on 8 vCPUs (AMD EPYC).", "ωB97M-V single point of a molecule in our DFT code, with a search for lower electronic states (12 atoms): 16 s on one H200.", "ωB97M-V single point of a molecule in our DFT code, with a search for lower electronic states, 2 runs (2 to 4 atoms): 61 to 66 s each on 8 vCPUs (AMD EPYC).", "HSE06-D3(BJ) single point of a molecule in our DFT code, with a search for lower electronic states (14 atoms): 13 s on one H100.", "ωB97M-V single point of a molecule in our DFT code, with a search for lower electronic states (14 atoms): 19 s on one H100.", "r²SCAN+rVV10 single point of the bulk crystal in our DFT code, with a search for lower electronic states (8 atoms): 5 s on 16 vCPUs (AMD EPYC).", "rev-vdW-DF2 single point of the bulk crystal in our DFT code, with a search for lower electronic states (8 atoms): 5 s on 16 vCPUs (AMD EPYC).", "RPBE single point of the bulk crystal in our DFT code, with a search for lower electronic states (8 atoms): 4 s on 16 vCPUs (AMD EPYC).", "HSE06-D3(BJ) single point of the bulk crystal in our DFT code, with a search for lower electronic states (8 atoms): 56 s on 16 vCPUs (AMD EPYC).", "ωB97M-V single point of the bulk crystal in our DFT code, with a search for lower electronic states (8 atoms): 18 s on one H200."]}